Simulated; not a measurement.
{"formula": "Y8GeAs3Te3", "space_group": "R-3m", "property": "Bader charges", "method": {"name": "r²SCAN+rVV10, with Bader's analysis of the density", "program": "our DFT code", "known_error": "In our tests on over 100 crystals, our DFT code's and VASP's mean charges of an element differed by 0.01 e in the median, and by about 0.3 e at most, in perchlorates, where our DFT code's match a calculation with all the electrons."}, "notes": ["Sites are numbered by element in the order of the structure's list, and are given only where an element's atoms differ by 0.05 e or more.", "A Bader charge is not an oxidation state: in a salt it's usually smaller, and in an alloy it also counts how the atoms share the space.", "Our own script averages the atoms' charges, and gives any maximum of the density on a bond between two like atoms of a non-metal or metalloid to those atoms.", "Electrons between the atoms, as in an electride, count as an atom's unless the density has a maximum there.", "The values leave out spin–orbit coupling."], "structure": {"cell": {"a": 8.328, "c": 20.901}, "sites": [["Y", "6c", 0, 0, 0.2607], ["Y", "18h", 0.1663, 0.8337, 0.5922], ["Ge", "3a", 0, 0, 0], ["As", "9e", 0.5, 0, 0], ["Te", "9d", 0.5, 0, 0.5]], "relaxed_in": "r²SCAN+rVV10", "starting_structure": "a calculated one from the Alexandria database"}, "values": {"mean_charges_e": {"Y": 1.61, "Ge": -2.12, "As": -2.05, "Te": -1.53}, "charges_of_unlike_sites_e": {"Y1": 1.75, "Y2": 1.56}, "mean_basin_volumes_Å3": {"Y": 19.4, "Ge": 34.6, "As": 35.0, "Te": 41.2}}, "ground_state": {"method": "r²SCAN+rVV10", "program": "our DFT code", "energy_above_hull_meV_per_atom": 69, "magnetic_order": "none"}, "run_times": {"this_property": ["Our DFT code, r²SCAN+rVV10 single point with Bader charges (15 atoms, 6×6×6 k-mesh): 13 s on 16 vCPUs (AMD EPYC)."]}}